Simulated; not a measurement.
{"material": "amorphous In₆₅Sn₂₅Ge₁₀ oxide", "family": "amorphous oxide semiconductors", "design": {"base": "In", "second": "Sn", "second_percent": 25, "third": "Ge", "third_percent": 10, "fourth": null, "fourth_percent": 0}, "nominal_atomic_percent": {"Ge": 3.74, "In": 24.3, "O": 62.62, "Sn": 9.35}, "method": "The learned potential PET-MAD-S 1.6 cooled 6 melts of about 99 atoms (starting temperature 3500 to 3800 K) at 76 to 84 K/ps, with its pressure corrected to DFT's, to 45% of their starting temperature, and then to 300 K in a few ps. r²SCAN+rVV10 then relaxed each glass's atoms and volume at 0 K. Springs kept the hot anions from pairing. So fast a quench leaves more disorder than a real glass has, and the composition may really crystallise or unmix. VASP then calculated the cells in r²SCAN+rVV10 at one k-point, without spin. A cell counts as relaxed if no force is over 0.15 eV/Å. A learned potential proposes how the ions follow a strain or a field, and directions in which it slides are pinned. That can leave one cell's modulus a fifth too high. The moduli are Voigt's averages, an upper bound. Neighbours are counted within 1.32 times the cation's usual distance to its three nearest anions, and their means are over the cations. The mean bond length averages each kind of bond's median. The formation energy is from the elements' crystals and molecules, whose runs had their own cutoff and k-meshes, with no correction. The electrons' responses are plain r²SCAN's. ε∞ is from our DFT code, by perturbation theory on a 3×3×3 mesh, with the cells as VASP had relaxed them. The ions' part of κ is VASP's, with Born charges from a finite field at one k-point. The spectrum is VASP's, of independent electrons on a 3×3×3 mesh, with the empty bands raised by HSE06's shift. Tauc's line is fitted where α is 30,000 to 200,000 per cm, and no gap is given where it ends well below the cells' lowest transitions. The index is at 633 nm, from our DFT code's ε∞, with that spectrum's dispersion.", "check_against_measurements": {"summary": "Against measurements on dense films and bulk glasses of oxides and oxynitrides, this method's mean error, and its root-mean-square error in a change, were: density 1% low and 5% (45 cases); Young's modulus 18% low and 21% (29 cases); index 1% high and 3% (34 cases); dielectric constant κ 3% low and 37% (76 cases); Tauc gap 13% low and 23% (31 cases, and 1 with no value). Over amorphous materials of all sorts, they were 1% high and 2% for 50 bond lengths, and 1% high and 13% for 53 coordination numbers. No formation energy or thermal conductivity was compared. Those cases had ε∞ from VASP's finite field at one k-point, so the index and κ with our DFT code's ε∞ haven't been compared with measurements.", "properties": {"density": {"bar": "met", "least_change_taken_as_resolved": "12%"}, "Young's modulus": {"bar": "missed, with an error in a change of 21% (23% among films), against a bar of 11% and 64% for predicting no change", "least_change_taken_as_resolved": "26%"}, "refractive index": {"bar": "missed, with an error in a change of 4.1% among films, against a bar of 3.5% and 19% for predicting no change", "least_change_taken_as_resolved": "7%"}, "dielectric constant κ": {"bar": "missed, with an error in a change of 37% (45% among films), against a bar of 15% and 90% for predicting no change", "least_change_taken_as_resolved": "57%"}, "mean bond length": {"bar": "missed, with an error in a change of 2.7% among films, against a bar of 2% and 22% for predicting no change", "least_change_taken_as_resolved": "4%"}, "mean coordination number": {"bar": "missed, with an error in a change of 13% (15% among films), against a bar of 10% and 69% for predicting no change", "least_change_taken_as_resolved": "17%"}}}, "density_g_per_cm3": {"mean": 6.685, "standard_error": 0.036, "cells": 6}, "youngs_modulus_gpa": {"mean": 111.948, "standard_error": 2.452, "cells": 6}, "refractive_index": {"mean": 2.14, "standard_error": 0.006, "cells": 4}, "static_dielectric_constant": {"mean": 15.493, "standard_error": 0.795, "cells": 4}, "mean_coordination": {"mean": 5.68, "standard_error": 0.033, "cells": 6}, "mean_bond_length_angstrom": {"mean": 2.109, "standard_error": 0.002, "cells": 6}, "formation_energy_ev_per_atom": {"mean": -1.79, "standard_error": 0.004, "cells": 6}, "reuss_lower_bound_on_youngs_modulus_gpa": 100.108, "neighbours": {"Ge": {"O": {"number": 4.545, "median_distance_angstrom": 1.791}}, "In": {"O": {"number": 5.757, "median_distance_angstrom": 2.162}}, "O": {"Ge": {"number": 0.269, "median_distance_angstrom": 1.791}, "In": {"number": 2.228, "median_distance_angstrom": 2.162}, "Sn": {"number": 0.892, "median_distance_angstrom": 2.071}}, "Sn": {"O": {"number": 5.929, "median_distance_angstrom": 2.071}}}, "notes_on_the_results": {"remarks": ["HSE06's highest filled and lowest empty levels at Γ, which may be a defect's, lie 2.44, 2.42, 2.25, 2.34 eV apart in the cells. It puts the six levels on each side of the gap 1.10 eV further apart, on average, than r²SCAN does.", "No Tauc gap is given, since the fitted line ends below the cells' lowest transitions.", "The cells' own indices are 2.125, 2.135, 2.145, 2.154, and those cells' mean density is 6.647 g/cm³."]}, "run_times": ["r²SCAN response to a field in our DFT code, 4 runs (99 atoms): 27 to 32 s each on one H100."]}